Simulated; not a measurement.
{"formula": "HgGa2S4", "space_group": "I-4", "property": "relaxed structure and formation energy", "method": {"name": "r²SCAN", "program": "dft", "known_error": "On compounds other than oxides and halides in our tests, it missed measured formation enthalpies by 0.06 eV per atom and volumes by 1.6% on average. Its competing phases and elements may have used any of our builds. Put on one zero, their energies agreed within 0.13 meV per atom in nine of ten, but about one magnetic run in fifty ended in another state."}, "notes": ["A learned potential took the relaxation's first steps, and DFT finished it. No distortion of lower symmetry was looked for, except any that an order of spins or orbitals brings, so the crystal may be unstable against one.", "The values with spin–orbit coupling rest on a further run, with no atom moved. All the others leave it out.", "The hull is built from a list of measured and predicted phases of these elements, in the same method. Most of those were relaxed by a learned potential and then loosely by DFT, which in a few left the potential's cell as it was.", "A label such as Ga1 counts that element's sites, in the structure's order.", "The gap in r²SCAN is typically 20 to 30% too narrow, by our tests."], "values": {"formation_energy_eV_per_atom": -0.677, "energy_above_hull_meV_per_atom": 0, "cohesive_energy_eV_per_atom": 3.24, "band_gap_eV": 2.05, "gap_is_direct": true, "least_direct_gap_eV": 2.05, "density_g_per_cm3": 4.85, "volume_Å3_per_atom": 22.89, "magnetic_order": "none", "formation_energy_with_spin_orbit_eV_per_atom": -0.681, "band_gap_with_spin_orbit_eV": 2.04, "least_direct_gap_with_spin_orbit_eV": 2.04, "dimensions_of_bonding": 3, "is_polar": false, "nearest_neighbours_Å": {"Ga–S": 2.29, "Hg–S": 2.56}, "neighbours": {"Hg": "4 S at 2.56 Å [HgS₄ tetrahedron, angles 107 to 114°]", "Ga1": "4 S at 2.29 Å [GaS₄ tetrahedron, angles 104 to 112°]", "Ga2": "4 S at 2.29 Å [GaS₄ tetrahedron, angles 105 to 119°]", "S": "2 Ga at 2.29 Å (112° apart) and 1 Hg at 2.56 Å"}, "shortest_distances_of_other_pairs_Å": {"Hg–Ga": 3.79, "Ga–Ga": 3.79}, "lowest_mixture_of_other_formulas": [{"formula": "Ga2S3", "space_group": "Cc", "share_of_atoms": 0.714, "formation_energy_eV_per_atom": -0.813, "structure_is_from": "the Materials Project"}, {"formula": "HgS", "space_group": "P3_221", "share_of_atoms": 0.286, "formation_energy_eV_per_atom": -0.24, "structure_is_from": "the Materials Project"}], "energy_above_that_mixture_meV_per_atom": -28}, "measured": ["Measured at an unlisted temperature: a = 5.511 Å and c = 10.239 Å (Schwer and Krämer, Zeitschrift für Kristallographie 190, 103, 1990; COD 8104319). The relaxed volume is 3.0% larger. In the measured cell, the relaxed fractional coordinates put every atom within 0.04 Å of its measured place.", "The measured band gap is 3 eV, extrapolated to 0 K, by photoluminescence excitation, on a single crystal, taken here to be of the form with space group I-4 (Ursaki et al., Journal of Physics and Chemistry of Solids, 2002).", "The measured bulk modulus is 48.1 GPa, by compression (quoted by Garcia-Sanchez et al., Journal of Materials Chemistry C, 2023).", "A measured gap includes the effects of vibrations and of spin–orbit coupling, which usually narrow it, and an optical one is lower again by the exciton's binding. Where the gap is indirect, a value that isn't said to be direct or indirect may be the lowest direct gap.", "Measured: band gap 2.84 eV (single crystal, photoelectric measurements).", "Measured: band gap 2.79 eV (indirect).", "Measured: density 5 g/cm³ (defect chalcopyrite).", "Measured: density 4.95 g/cm³ (direct experimental density, not x-ray).", "Measured: smallest direct gap 2.84 eV (thiogallate, 300 K, optical).", "Measured: smallest direct gap 2.85 eV (single crystal, 300 K, approximate, onset of direct transitions, Schottky barrier photosensitivity spectrum).", "Measured: volume 22.21 Å³/atom (diffraction)."], "structure": {"cell": {"a": 5.588, "c": 10.26}, "sites": [["Hg", "2a", 0, 0, 0], ["Ga", "2b", 0, 0, 0.5], ["Ga", "2c", 0, 0.5, 0.25], ["S", "8g", 0.2306, 0.2269, 0.6365]], "relaxed_in": "r²SCAN", "before_relaxation": {"source": "a measured one from the Crystallography Open Database", "space_group": "I-4", "cell": {"a": 5.511, "c": 10.239}, "sites": [["Hg", "2a", 0, 0, 0], ["Ga", "2b", 0, 0, 0.5], ["Ga", "2c", 0, 0.5, 0.25], ["S", "8g", 0.2282, 0.2325, 0.6374]]}}, "notes_on_the_results": {"notes": ["Through its 4 S, Hg shares corners with 8 Ga. Through its 4 S, each Ga shares corners with 4 Hg and 4 Ga (Ga–S–Ga 112°).", "The formation energy is relative to solid Hg, α-Ga and orthorhombic S₈.", "Learned potentials relaxed some other structures of this formula and put them higher, and DFT didn't calculate them, so one may still be lower. The nearest are in space groups P-42m and Fd-3m, and are estimated to lie about 20 and 125 meV per atom higher.", "The relaxed crystal is itself among the listed phases, one from the Materials Project, and the Materials Project or the COD lists a sample in its space group.", "No moments survive from a start with parallel spins.", "The band gap is direct, at Γ."]}, "run_times": {"relaxation_and_ground_state": ["r²SCAN single point, 3 runs (7 atoms): from 6 s (36 k-points) to 10 s (245 k-points) on 4 vCPUs (AMD EPYC), summing to 23 s.", "r²SCAN relaxation (7 atoms, 4×4×4 k-mesh, 4 steps): 11 s on 4 vCPUs (AMD EPYC).", "r²SCAN single point with band energies, 2 runs (7 atoms, 4×4×4 k-mesh): 6 s (bands at 18 k-points) and 10 s (bands at 80 k-points) on 4 vCPUs (AMD EPYC).", "r²SCAN+SOC single point with band energies (7 atoms, 36 k-points, bands at 9 k-points): 12 s on 4 vCPUs (AMD EPYC).", "Together these used 4.1 vCPU-minutes."]}}